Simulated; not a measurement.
{"property": "binding energies and charge levels of a defect pair", "host": "zinc-blende InP", "formula": "InP", "space_group": "F-43m", "defect": "Mg on a site of In next to Zn on a site of In", "symbol": "Mg_In–Zn_In", "method": "The defects' values and the gaps are calculated by DFT, and not measured. The main ones are the hybrid HSE06's, with r²SCAN's beside them where those were obtained. The program is the DFT code, a plane-wave PAW code, at 420 eV, with one mean-value k-point in each supercell. In every functional the cell is held at r²SCAN's lattice, and the host's sites and the distances between them are r²SCAN's. At each charge r²SCAN relaxed many starts in the small cell (sites, bonds made or broken, spins and random moves), and the best of those in the main cell. HSE06 then relaxed the best few at the charges that might be stable, with further starts where a carrier might settle on one atom. In the main cell the lowest states' energies add r²SCAN's change from that k-point to a 2×2×2 mesh. Charged cells have Kumagai and Oba's correction (Phys. Rev. B 89, 195205), by our own code, with the static permittivity. Band edges are the perfect crystal's in the same functional, a hybrid's from a coarse mesh plus r²SCAN's change to a fine one, and they aren't shifted to the measured gap. As a check of the size, r²SCAN's lowest structures were relaxed again in the large cell. There is no spin–orbit coupling, dispersion term or vibrational energy. Each run's spin is collinear and fixed. Open shells with no net spin were tried only on dangling bonds in a covalent crystal, or where some moments had turned over by themselves. Holes on separate anions were mostly tried only with parallel spins, so their net spin is undecided.", "known_error": "Against 60 measured levels of pairs, most of them in Si and none a deep one in an oxide, this method's HSE06 missed by 0.09 eV on average and by at most 0.42, so close levels or spins may be in the wrong order, and 14 of the 60 came out metastable or at or beyond a band's edge. Against 18 measured binding energies HSE06 missed by 0.21 eV on average and by at most 0.74, nearly always binding too strongly. Other functionals' values weren't checked against measurements. Levels in wide-gap oxides and nitrides are probably less sure, since they move with the share of exact exchange. The large cell moved about 95% of r²SCAN's levels and bindings by 0.09 eV or less, though it tends to move a layered host's further. Searching 61 defects again, with three times the random moves, found a lower state in HSE06 for 5 of them, by 0.2 to 0.5 eV, and at 7 of 183 stable charges.", "definitions": "The two parts are nearest neighbours of their kinds of site, and an interstitial lies beside its partner or on an atom beside it. A binding energy is the separate parts' energy less the pair's, so it's positive where they attract. At a fixed charge the parts share it in the cheapest way that their counted states allow, which may leave a hole (h⁺) or an electron (e⁻) to the crystal. At a given Fermi level each has its own stable charge, and electrons come and go at that level. A neutral defect is the lowest of its neutral state and its charged ones with their carriers given to the crystal, at the band's edge or self-trapped. Each charge has the lowest sites, shape and spin that were found for it, so a level may join states on unlike sites. Levels are thermodynamic. Stable charges, structures and unlabelled values are HSE06's. A level at or just beyond an edge is of a localised state, and may lie inside the real gap, above all where HSE06's is too narrow. Another functional's values are for the same charges, from its own valence band, and may lie outside its own gap. They're left out where no such state was obtained in it, or its lowest isn't counted. A state isn't counted if a carrier has over 30% of its weight spread on the far half of the atoms, so shallow, hydrogen-like levels are missing, and such a donor or acceptor shows as charged across the gap. Nor is one in which the host breaks down at an extreme charge, by joining its anions with more holes than the parts bring or by further atoms leaving their sites, though most that have a milder charge's shape do count, as do most pairs with v_O at +2. Such states weren't searched in full. A state's energy is its cell's less the perfect cell's, with its electrons exchanged at the valence band's top and no reservoir for its atoms. Its nearest atoms are in Å from its middle. An atom's moment is the spin in its share of the cell, which can be a neighbour's dangling bond's. A small v is a vacancy.", "notes_with_values_in_HSE06_unless_they_name_another_method": ["Some of these results are doubtful; see the notes after them."], "band_gap_eV": {"HSE06": 1.35, "r2SCAN": 1.03}, "binding_energies": {"at_fixed_charge": [{"reaction": "Mg_In(-1) + Zn_In(-1) + 2 h⁺ → Mg_In–Zn_In(0)", "binding_eV": {"HSE06": 0.04}}, {"reaction": "Mg_In(-1) + Zn_In(-1) → Mg_In–Zn_In(-2)", "binding_eV": {"HSE06": -0.3, "r2SCAN": -0.3, "r2SCAN_in_the_large_cell": -0.29}}], "by_fermi_level_in_HSE06": [{"fermi_level": "the valence band's top", "reaction": "Mg_In(-1) + Zn_In(-1) → Mg_In–Zn_In(0) + 2 e⁻", "binding_eV": {"HSE06": 0.04}}, {"fermi_level": "mid-gap", "reaction": "Mg_In(-1) + Zn_In(-1) → Mg_In–Zn_In(-2)", "binding_eV": {"HSE06": -0.3}}, {"fermi_level": "the conduction band's bottom", "reaction": "Mg_In(-1) + Zn_In(-1) → Mg_In–Zn_In(-2)", "binding_eV": {"HSE06": -0.3}}], "between_neutral_defects_in_HSE06": {"binding_eV": {"HSE06": 0.04}, "with_their_carriers_in_the_crystal": ["Mg_In(-1)", "Zn_In(-1)"]}, "further_apart_in_r2SCAN": {"charge": -2, "about": "Some pairings beyond nearest neighbours, on the nearest pair's kinds of site, each relaxed once at its spin, with no search. A negative energy means that it's bound more strongly.", "pairings": [{"sites_apart_Å": 5.91, "energy_above_the_nearest_pair_eV": {"r2SCAN": -0.09}}]}}, "stable_charges_in_HSE06": [0, -2], "charge_transition_levels": [{"transition": "(0/-2)", "above_valence_band_eV": {"HSE06": 0.17, "r2SCAN": -0.12, "r2SCAN_in_the_large_cell": -0.12}, "below_conduction_band_in_HSE06_eV": 1.18}], "parts_alone": {"Mg_In": {"stable_charges_in_HSE06": [-1], "charge_transition_levels": []}, "Zn_In": {"stable_charges_in_HSE06": [-1], "charge_transition_levels": []}}, "states": [{"method": "HSE06, with r²SCAN's change to the finer mesh in its energy", "charge": 1, "stable_for_fermi_levels_eV": null, "net_spin_μB": 1, "structure": "One P lies between the sites, with 1 P at 2.15 Å, 1 Zn at 2.56 Å, 1 In at 2.61 Å and 1 Mg at 2.65 Å. One Zn lies 0.43 Å from a 4-fold site of In, with 4 P at 2.32 to 2.56 Å. One Mg lies on a 4-fold site of In, with 4 P at 2.50 to 2.65 Å. A 4-fold site of P is empty, 1.17 Å from the P, 2.88 Å from the Zn and 2.67 Å from the Mg. Of the host's other atoms, these have drawn apart: In–P from 2.56 to 4.00 Å. Its largest moments, in μB, are 0.41 on P and 0.20 on P.", "energy_eV": {"HSE06": 5962.458}, "of_which_Kumagai_Oba_correction_eV": 0.019}, {"method": "HSE06, with r²SCAN's change to the finer mesh in its energy", "charge": 0, "stable_for_fermi_levels_eV": [0.0, 0.17], "net_spin_μB": 0, "structure": "One Mg lies on a 4-fold site of In, with 3 P at 2.48 to 2.50 Å. One Zn lies 0.45 Å from a 4-fold site of In, with 4 P at 2.33 to 2.45 Å. Those two atoms are 4.31 Å apart. Of the host's other atoms, these have drawn together: P–P from 4.18 to 2.28 Å. Of the host's other atoms, these have drawn apart: In–P from 2.56 to 3.91 Å.", "energy_eV": {"HSE06": 5962.132}, "of_which_Kumagai_Oba_correction_eV": 0, "nearest_atoms": ["Mg 1.52 -0.14 -1.52", "Zn -1.52 0.14 1.52", "P -2.98 1.21 0.06", "P -0.06 1.21 2.98", "P -2.32 -2.02 2.32", "P -0.71 -2.03 0.71", "P -0.09 1.16 -2.88", "P 2.88 1.16 0.09", "P 2.85 -1.79 -2.85"], "next_state_found": {"method": "HSE06, with r²SCAN's change to the finer mesh in its energy", "higher_by_eV": {"HSE06": 0.23}, "net_spin_μB": 0, "structure": "One P lies between the sites, with 1 P at 2.28 Å, 2 In at 2.50 to 2.59 Å and 1 Mg at 2.59 Å. One Zn lies 0.54 Å from a 4-fold site of In, with 3 P at 2.35 Å. One Mg lies on a 4-fold site of In, with 4 P at 2.50 to 2.59 Å. A 4-fold site of P is empty, 1.15 Å from the P, 3.10 Å from the Zn and 2.64 Å from the Mg. Of the host's other atoms, these have drawn apart: In–P from 2.56 to 3.81 Å."}}, {"method": "HSE06, with r²SCAN's change to the finer mesh in its energy", "charge": -2, "stable_for_fermi_levels_eV": [0.17, 1.35], "net_spin_μB": 0, "structure": "One Mg lies on a 4-fold site of In, with 4 P at 2.52 to 2.55 Å. One Zn lies on a 4-fold site of In, with 4 P at 2.39 to 2.44 Å. Those two atoms are 4.10 Å apart.", "energy_eV": {"HSE06": 5962.471}, "of_which_Kumagai_Oba_correction_eV": 0.46, "nearest_atoms": ["Mg -1.45 0.00 1.45", "Zn 1.45 0.00 -1.45", "P 0.05 -1.35 -0.05", "P 2.87 -1.37 -2.88", "P 0.06 1.43 -2.86", "P 2.86 1.43 -0.06", "P -0.03 1.49 2.94", "P -2.94 1.49 0.03", "P -2.94 -1.42 2.94"]}], "search": {"charges_tried": [-4, -3, -2, -1, 0, 1, 2], "r2SCAN_relaxations_in_the_small_cell": 323, "r2SCAN_relaxations_in_the_main_cell": 25, "HSE06_relaxations": 8}, "host_crystal": {"lattice": "relaxed in r²SCAN", "primitive_cell_Å": ["2.9536 -2.9536 0.0000", "-2.9536 0.0000 -2.9536", "2.9536 2.9536 0.0000"], "atoms_Å": ["In 0.0000 0.0000 0.0000", "P 1.4768 -1.4768 -1.4768"], "static_permittivity_in_r2SCAN_xx_yy_zz": [12.7, 12.7, 12.7], "supercells": {"small": {"atoms": 64, "nearest_image_Å": 11.8}, "main": {"atoms": 216, "nearest_image_Å": 17.7, "matrix": [[-3, -6, -3], [-3, 0, 3], [-3, 0, -3]], "k_point": [0.23, -0.23, -0.25]}, "large": {"atoms": 512, "nearest_image_Å": 23.6}}}, "notes_on_the_results": {"notes_with_values_in_HSE06_unless_they_name_another_method": ["Mg_In–Zn_In(-1) has a state whose carrier is too diffuse for this cell (33% of it is on the far half of the atoms), which isn't counted. As the cell gives it, it would be stable by up to 0.08 eV, so a level near that band may be missing."]}, "run_times": ["search of many r²SCAN relaxations, four at a time, in the small cell, 11 runs (64 atoms): 544 to 2,867 s each on 16 vCPUs (AMD EPYC).", "r²SCAN relaxation, in the main cell, 27 runs: 4 to 15 s each on one H100.", "HSE06 band edges, in the primitive cell (2 atoms): 10 s on 32 vCPUs (AMD EPYC).", "r²SCAN band edges, in the primitive cell, 2 runs (2 atoms): 5 to 24 s each on 32 vCPUs (AMD EPYC).", "HSE06 relaxation, in the main cell, 9 runs: 12 to 40 s each on one H100.", "r²SCAN single point, in the main cell on 2×2×2 k-points, 15 runs: 8 to 16 s each on one H100.", "r²SCAN single point, in the main cell, 6 runs: 4 to 7 s each on one H100.", "r²SCAN relaxation, in the large cell, 4 runs: 12 to 37 s each on one H100."]}